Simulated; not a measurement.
{"property": "binding energies and charge levels of a defect pair", "host": "zinc-blende GaAs", "formula": "GaAs", "space_group": "F-43m", "defect": "O on a site of As next to Si on a site of Ga", "symbol": "O_As–Si_Ga", "method": "The defects' values and the gaps are calculated by DFT, and not measured. The main ones are the hybrid HSE06's, with r²SCAN's beside them where those were obtained. The program is the DFT code, a plane-wave PAW code, at 420 eV, with one mean-value k-point in each supercell. In every functional the cell is held at r²SCAN's lattice, and the host's sites and the distances between them are r²SCAN's. At each charge r²SCAN relaxed many starts in the small cell (sites, bonds made or broken, spins and random moves), and the best of those in the main cell. HSE06 then relaxed the best few at the charges that might be stable, with further starts where a carrier might settle on one atom. In the main cell the lowest states' energies add r²SCAN's change from that k-point to a 2×2×2 mesh. Charged cells have Kumagai and Oba's correction (Phys. Rev. B 89, 195205), by our own code, with the static permittivity. Band edges are the perfect crystal's in the same functional, a hybrid's from a coarse mesh plus r²SCAN's change to a fine one, and they aren't shifted to the measured gap. As a check of the size, r²SCAN's lowest structures were relaxed again in the large cell. There is no spin–orbit coupling, dispersion term or vibrational energy. Each run's spin is collinear and fixed. Open shells with no net spin were tried only on dangling bonds in a covalent crystal, or where some moments had turned over by themselves. Holes on separate anions were mostly tried only with parallel spins, so their net spin is undecided.", "known_error": "Against 60 measured levels of pairs, most of them in Si and none a deep one in an oxide, this method's HSE06 missed by 0.09 eV on average and by at most 0.42, so close levels or spins may be in the wrong order, and 14 of the 60 came out metastable or at or beyond a band's edge. Against 18 measured binding energies HSE06 missed by 0.21 eV on average and by at most 0.74, nearly always binding too strongly. Other functionals' values weren't checked against measurements. Levels in wide-gap oxides and nitrides are probably less sure, since they move with the share of exact exchange. The large cell moved about 95% of r²SCAN's levels and bindings by 0.09 eV or less, though it tends to move a layered host's further. Searching 61 defects again, with three times the random moves, found a lower state in HSE06 for 5 of them, by 0.2 to 0.5 eV, and at 7 of 183 stable charges.", "definitions": "The two parts are nearest neighbours of their kinds of site, except where an atom has left its site and joins them, and an interstitial lies beside its partner or on an atom beside it. A binding energy is the separate parts' energy less the pair's, so it's positive where they attract. At a fixed charge the parts share it in the cheapest way that their counted states allow, which may leave a hole (h⁺) or an electron (e⁻) to the crystal. At a given Fermi level each has its own stable charge, and electrons come and go at that level. A neutral defect is the lowest of its neutral state and its charged ones with their carriers given to the crystal, at the band's edge or self-trapped. Each charge has the lowest sites, shape and spin that were found for it, so a level may join states on unlike sites. Levels are thermodynamic. Stable charges, structures and unlabelled values are HSE06's. A level at or just beyond an edge is of a localised state, and may lie inside the real gap, above all where HSE06's is too narrow. Another functional's values are for the same charges, from its own valence band, and may lie outside its own gap. They're left out where no such state was obtained in it, or its lowest isn't counted. A state isn't counted if a carrier has over 30% of its weight spread on the far half of the atoms, so shallow, hydrogen-like levels are missing, and such a donor or acceptor shows as charged across the gap. Nor is one in which the host breaks down at an extreme charge, by joining its anions with more holes than the parts bring or by further atoms leaving their sites, though most that have a milder charge's shape do count, as do most pairs with v_O at +2. Such states weren't searched in full. A state's energy is its cell's less the perfect cell's, with its electrons exchanged at the valence band's top and no reservoir for its atoms. Its nearest atoms are in Å from its middle. An atom's moment is the spin in its share of the cell, which can be a neighbour's dangling bond's. A small v is a vacancy.", "notes_with_values_in_HSE06_unless_they_name_another_method": ["Some of these results are doubtful; see the notes after them."], "band_gap_eV": {"HSE06": 1.35, "r2SCAN": 0.96}, "binding_energies": {"at_fixed_charge": [{"reaction": "O_As(+1) + Si_Ga(+1) → O_As–Si_Ga(+2)", "binding_eV": {"HSE06": 0.17, "r2SCAN": 0.16, "r2SCAN_in_the_large_cell": 0.15}}, {"reaction": "O_As(-1) + Si_Ga(+1) → O_As–Si_Ga(0)", "binding_eV": {"HSE06": 0.91, "r2SCAN": 0.89, "r2SCAN_in_the_large_cell": 0.89}}, {"reaction": "O_As(-1) + Si_Ga(+1) + 2 e⁻ → O_As–Si_Ga(-2)", "binding_eV": {"HSE06": 1.17}}], "by_fermi_level_in_HSE06": [{"fermi_level": "the valence band's top", "reaction": "O_As(+1) + Si_Ga(+1) → O_As–Si_Ga(+2)", "binding_eV": {"HSE06": 0.17}}, {"fermi_level": "mid-gap", "reaction": "O_As(+1) + Si_Ga(+1) + 2 e⁻ → O_As–Si_Ga(0)", "binding_eV": {"HSE06": 0.31}}, {"fermi_level": "the conduction band's bottom", "reaction": "O_As(-1) + Si_Ga(+1) + 2 e⁻ → O_As–Si_Ga(-2)", "binding_eV": {"HSE06": 1.17}}], "between_neutral_defects_in_HSE06": {"binding_eV": {"HSE06": 1.35}, "with_their_carriers_in_the_crystal": ["Si_Ga(+1)"]}, "further_apart_in_r2SCAN": {"charge": 2, "about": "Some pairings beyond nearest neighbours, on the nearest pair's kinds of site, each relaxed once at its spin, with no search. A negative energy means that it's bound more strongly.", "pairings": [{"sites_apart_Å": 4.7, "energy_above_the_nearest_pair_eV": {"r2SCAN": 0.28}}]}}, "stable_charges_in_HSE06": [2, 0, -2], "charge_transition_levels": [{"transition": "(+2/0)", "above_valence_band_eV": {"HSE06": 0.6, "r2SCAN": 0.36, "r2SCAN_in_the_large_cell": 0.35}, "below_conduction_band_in_HSE06_eV": 0.75}, {"transition": "(0/-2)", "above_valence_band_eV": {"HSE06": 1.22, "r2SCAN": 0.94, "r2SCAN_in_the_large_cell": 0.94}, "below_conduction_band_in_HSE06_eV": 0.13}], "levels_of_metastable_charges_between": [{"transition": "(+2/+1)", "above_valence_band_eV": {"HSE06": 0.87, "r2SCAN": 0.58}, "below_conduction_band_in_HSE06_eV": 0.48}, {"transition": "(+1/0)", "above_valence_band_eV": {"HSE06": 0.33, "r2SCAN": 0.14}, "below_conduction_band_in_HSE06_eV": 1.02}, {"transition": "(-1/-2)", "above_valence_band_eV": {"HSE06": 0.8, "r2SCAN": 0.54}, "below_conduction_band_in_HSE06_eV": 0.55}], "parts_alone": {"O_As": {"stable_charges_in_HSE06": [1, -1], "charge_transition_levels": [{"transition": "(+1/-1)", "above_valence_band_eV": {"HSE06": 0.97, "r2SCAN": 0.73, "r2SCAN_in_the_large_cell": 0.72}, "below_conduction_band_in_HSE06_eV": 0.38}], "levels_of_metastable_charges_between": [{"transition": "(+1/0)", "above_valence_band_eV": {"HSE06": 1.04, "r2SCAN": 0.76, "r2SCAN_in_the_large_cell": 0.76}, "below_conduction_band_in_HSE06_eV": 0.31}, {"transition": "(0/-1)", "above_valence_band_eV": {"HSE06": 0.9, "r2SCAN": 0.7, "r2SCAN_in_the_large_cell": 0.69}, "below_conduction_band_in_HSE06_eV": 0.44}]}, "Si_Ga": {"stable_charges_in_HSE06": [1], "charge_transition_levels": []}}, "states": [{"method": "HSE06, with r²SCAN's change to the finer mesh in its energy", "charge": 2, "stable_for_fermi_levels_eV": [0.0, 0.6], "net_spin_μB": 0, "structure": "One O lies 0.83 Å from a 4-fold site of As, with 1 Si at 1.63 Å and 1 Ga at 1.97 Å. One Si lies 0.32 Å from a 4-fold site of Ga, with 1 O at 1.63 Å and 3 As at 2.39 to 2.48 Å. Those two atoms are 1.63 Å apart.", "energy_eV": {"HSE06": 7438.891}, "of_which_Kumagai_Oba_correction_eV": 0.223, "nearest_atoms": ["O -0.52 0.52 -0.34", "Si 0.52 -0.52 0.34", "Ga -1.83 1.83 0.33", "As -0.65 -2.11 1.69", "As 2.11 0.65 1.69", "As 1.97 -1.97 -1.05"]}, {"method": "HSE06, with r²SCAN's change to the finer mesh in its energy", "charge": 1, "stable_for_fermi_levels_eV": null, "net_spin_μB": 1, "structure": "One O lies 0.93 Å from a 4-fold site of As, with 1 Si at 1.62 Å and 1 Ga at 1.96 Å. One Si lies 0.31 Å from a 4-fold site of Ga, with 1 O at 1.62 Å and 3 As at 2.38 to 2.48 Å. Those two atoms are 1.62 Å apart. Its largest moments, in μB, are 0.40 on Ga.", "energy_eV": {"HSE06": 7439.762}, "of_which_Kumagai_Oba_correction_eV": 0.029}, {"method": "HSE06, with r²SCAN's change to the finer mesh in its energy", "charge": 0, "stable_for_fermi_levels_eV": [0.6, 1.22], "net_spin_μB": 0, "structure": "One O lies between the sites, with 1 Si at 1.61 Å and 1 Ga at 1.94 Å. One Si lies 0.36 Å from a 4-fold site of Ga, with 1 O at 1.61 Å and 3 As at 2.37 to 2.50 Å. A 4-fold site of As is empty, 1.12 Å from the O and 2.38 Å from the Si. Those two atoms are 1.61 Å apart. Of the host's other atoms, these have drawn together: Ga–Ga from 4.01 to 2.75 Å.", "energy_eV": {"HSE06": 7440.094}, "of_which_Kumagai_Oba_correction_eV": 0, "nearest_atoms": ["O 0.19 -0.31 0.31", "Si 0.73 0.76 -0.76", "Ga 0.67 -1.64 1.64", "Ga -2.44 -1.44 -0.50", "Ga -2.45 0.50 1.45", "As 1.98 -0.43 -2.38", "As 1.98 2.38 0.43", "As -0.79 2.17 -2.17"], "next_state_found": {"method": "HSE06, with r²SCAN's change to the finer mesh in its energy", "higher_by_eV": {"HSE06": 0.23}, "net_spin_μB": 0, "structure": "One O lies 0.83 Å from a 4-fold site of As, with 3 Ga at 1.97 Å. One Si lies on a 4-fold site of Ga, with 3 As at 2.43 Å and 1 O at 3.11 Å. Those two atoms are 3.11 Å apart."}}, {"method": "HSE06, with r²SCAN's change to the finer mesh in its energy", "charge": -1, "stable_for_fermi_levels_eV": null, "net_spin_μB": 1, "structure": "One O lies between the sites, with 1 Si at 1.60 Å and 1 Ga at 1.92 Å. One Si lies 0.36 Å from a 4-fold site of Ga, with 1 O at 1.60 Å and 3 As at 2.37 to 2.50 Å. A 4-fold site of As is empty, 1.24 Å from the O and 2.41 Å from the Si. Those two atoms are 1.60 Å apart. Of the host's other atoms, these have drawn together: Ga–Ga from 4.01 to 2.85 Å. Its largest moments, in μB, are 0.19 on Ga and 0.19 on Ga.", "energy_eV": {"HSE06": 7441.731}, "of_which_Kumagai_Oba_correction_eV": 0.134}, {"method": "HSE06, with r²SCAN's change to the finer mesh in its energy", "charge": -2, "stable_for_fermi_levels_eV": [1.22, 1.35], "net_spin_μB": 0, "structure": "One O lies between the sites, with 1 Si at 1.60 Å and 1 Ga at 1.84 Å. One Si lies 0.73 Å from a 4-fold site of As, with 1 O at 1.60 Å, 2 Ga at 2.42 Å and 1 As at 2.78 Å. A 4-fold site of Ga is empty, 2.23 Å from the O and 2.03 Å from the Si. Those two atoms are 1.60 Å apart.", "energy_eV": {"HSE06": 7442.526}, "of_which_Kumagai_Oba_correction_eV": 0.459, "nearest_atoms": ["O 0.74 0.74 -0.35", "Si 0.08 0.09 0.96", "Ga 1.99 1.99 -0.85", "As -1.88 -1.88 0.83", "As -2.09 0.46 -1.87", "As 0.47 -2.10 -1.89", "Ga 1.87 -0.98 2.20", "Ga -0.98 1.87 2.20", "As 0.55 3.48 -2.12", "As 3.48 0.55 -2.12"], "next_state_found": {"method": "HSE06, with r²SCAN's change to the finer mesh in its energy", "higher_by_eV": {"HSE06": 0.19}, "net_spin_μB": 0, "structure": "One Ga lies 0.72 Å from a 4-fold site of As, with 1 O at 1.85 Å, 2 Ga at 2.42 Å and 1 As at 2.95 Å. One Si lies on a 4-fold site of Ga, with 1 O at 1.57 Å and 3 As at 2.36 to 2.43 Å. One O lies between the sites, with 1 Si at 1.57 Å and 1 Ga at 1.85 Å. A 4-fold site of Ga is empty, 2.07 Å from the Ga, 4.05 Å from the Si and 2.57 Å from the O."}}, {"method": "HSE06, with r²SCAN's change to the finer mesh in its energy", "charge": -3, "stable_for_fermi_levels_eV": null, "net_spin_μB": 1, "structure": "One O lies between the sites, with 1 Si at 1.61 Å and 1 Ga at 1.82 Å. One Si lies 0.61 Å from a 4-fold site of As, with 1 O at 1.61 Å, 2 Ga at 2.39 Å and 1 As at 2.99 Å. A 4-fold site of Ga is empty, 2.33 Å from the O and 2.09 Å from the Si. Those two atoms are 1.61 Å apart. Its largest moments, in μB, are 0.35 on Si.", "energy_eV": {"HSE06": 7444.414}, "of_which_Kumagai_Oba_correction_eV": 0.931}], "search": {"charges_tried": [-4, -3, -2, -1, 0, 1, 2, 3, 4], "r2SCAN_relaxations_in_the_small_cell": 491, "r2SCAN_relaxations_in_the_main_cell": 50, "HSE06_relaxations": 20}, "host_crystal": {"lattice": "relaxed in r²SCAN", "primitive_cell_Å": ["2.8335 -2.8335 0.0000", "-2.8335 0.0000 -2.8333", "2.8335 2.8335 0.0000"], "atoms_Å": ["Ga 0.0000 0.0000 0.0000", "As 1.4167 -1.4167 -1.4167"], "static_permittivity_in_r2SCAN_xx_yy_zz": [13.6, 13.6, 13.6], "supercells": {"small": {"atoms": 64, "nearest_image_Å": 11.3}, "main": {"atoms": 216, "nearest_image_Å": 17.0, "matrix": [[3, 6, 3], [3, 0, 3], [3, 0, -3]], "k_point": [0.23, -0.23, -0.25]}, "large": {"atoms": 440, "nearest_image_Å": 23.7}}}, "notes_on_the_results": {"notes_with_values_in_HSE06_unless_they_name_another_method": ["O_As–Si_Ga(-2) has rearranged so that the Si lies 0.73 Å from a site of As, so its binding and levels aren't those of a plain pair on nearest sites.", "O_As(-1) has more of the host's atoms off their sites than at +1, so its further carriers may be held by the rearranged host as much as by the defect."]}, "run_times": ["search of many r²SCAN relaxations, four at a time, in the small cell, 13 runs (64 atoms): 1,173 to 2,854 s each on 16 vCPUs (AMD EPYC).", "r²SCAN relaxation, in the main cell: 72 s on 32 vCPUs (AMD EPYC).", "r²SCAN relaxation, in the main cell, 51 runs: 7 to 31 s each on one H100.", "HSE06 band edges, in the primitive cell (2 atoms): 15 s on 32 vCPUs (AMD EPYC).", "r²SCAN band edges, in the primitive cell, 2 runs (2 atoms): 6 to 25 s each on 32 vCPUs (AMD EPYC).", "HSE06 relaxation, in the main cell, 21 runs: 16 to 64 s each on one H100.", "r²SCAN single point, in the main cell on 2×2×2 k-points: 273 s on 32 vCPUs (AMD EPYC).", "r²SCAN single point, in the main cell on 2×2×2 k-points, 27 runs: 10 to 21 s each on one H100.", "r²SCAN single point, in the main cell, 12 runs: 5 to 8 s each on one H100.", "r²SCAN relaxation, in the large cell, 4 runs: 14 to 21 s each on one H100."]}